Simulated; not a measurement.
{"material": "amorphous AlNbO₄ on InAs", "family": "amorphous insulators on silicon, germanium and other cubic channels", "design": {"channel": "InAs", "host": "Al", "guest": "Nb", "share": 0.5, "nitrogen": 0}, "what": "one periodic stack of amorphous AlNbO₄ and InAs(001), with two interfaces", "formula": "Al27In48Nb27As40O120", "method": "A stack is periodic, with two abrupt interfaces on InAs(001), and has no native oxide, interlayer, hydrogen or fixed charge. Both of the channel's faces end in In. The insulator has just enough extra anions to take the electrons of the faces' cut bonds. The insulator was melted and quenched between the faces by the learned potential PET-MAD, with every mass set to 25 u, under restraints that keep the channel whole, its back bonds free of anions, the anions apart and the film unpolarised. Then r²SCAN relaxed it for up to about eight steps at one k-point, with the channel's inner planes held, and lined up the two sides by the potentials at their atoms. The insulator's edges are medians over 6 cells of the glass alone, which PET-MAD quenched and r²SCAN relaxed. They are from PBE0 with 1/ε∞ of exact exchange, in one snapshot of PET-MAD's zero-point and 300 K vibrations. The channel's edges are HSE06's at r²SCAN's lattice, with the valence edge raised as spin–orbit coupling raises r²SCAN's. The code is our DFT code, but for the channel's lattice and spin–orbit shift and the glass's ε∞, which are VASP's.", "check_against_measurements": {"summary": "This method failed its check, against internal photoemission from one group on 12 channels and photoemission from seven groups on silicon. Between channels, a change in the insulator's conduction edge over the channel's valence edge was 0.68 eV off (root mean square), where 0.5 was allowed and predicting no change gives 0.70. A change of insulator was 0.69 eV off for electrons, against 0.64, and 0.87 for holes, against 0.92. Without silica, both were about twice as far off as predicting no change. Against internal photoemission, the conduction edges of insulators other than silica lay 0.5 eV too low on silicon, on average, and 0.5 eV too high on germanium. Barriers for holes were 0.7 eV too high on average, and Al₂O₃'s and HfO₂'s on silicon 0.9 to 2.3 eV too high. Nine of the alloy channels weren't compared, SiGe among them. The channel's gap, which the barrier for electrons subtracts, is unchecked, as are the density, the permittivity and the bonds.", "properties": {}}, "caveats": ["The potential feels no long-range field, and it sets where the ions near the interface end up, and so the interface's dipole. Melting eight pairs again in r²SCAN moved their mean barriers by up to 0.7 eV, and the standard errors leave that out.", "A stack has a gap if r²SCAN gives it over 0.3 eV at its one k-point. The others are averaged in, and the mean is unsound if they are the majority.", "By our own rule, a cell is partly crystallised if its cations' strongest Bragg peak is over half a perfect crystal's. Glassy ones have 0.15 to 0.4 of it, and some lie between.", "The hybrid's gaps of these glasses can miss those of real films by about 2 eV either way. Silica's is 9.9 eV against a measured 8.9 (Afanas'ev and Stesmans, 2000)."], "against_photoemission": "This very pair wasn't compared. In the check's Al₂O₃ on InAs, the insulator's conduction edge over the channel's valence edge is 0.26 eV above one group's measured value, and the barrier for holes is 0.80 eV above what follows from that group's gap of the insulator. This design may miss by another amount.", "this_stack": {"electron_barrier_ev": 2.721, "hole_barrier_ev": 2.908, "r2scan_gap_at_one_k_point_ev": 1.17}, "mean_of_all_stacks": {"electron_barrier_ev": 2.671, "hole_barrier_ev": 2.96, "percent_with_a_gap": 100.0}, "partly_crystallised": false, "strongest_bragg_peak_of_the_cations": 0.173, "mean_atom_of_the_channel_faces": {"bonds_to_insulator_anions": 2.5, "bonds_to_insulator_cations": 0.438, "bonds_along_the_face": 0.0, "share_with_under_four_bonds": 0.0}, "largest_force_left_ev_angstrom": 0.191, "quench_ps": 14.1, "structure_from_learned_potential": {"lattice_angstrom": [[12.219, 0.0, 0.0], [0.0, 12.219, 0.0], [0.0, 0.0, 34.031]], "sites_fractional": [["In", 0.9978, 0.9855, 0.4465], ["In", 0.2444, 0.2309, 0.4455], ["In", 0.0436, 0.5221, 0.4516], ["In", 0.2632, 0.7596, 0.4498], ["In", 0.4931, 0.9981, 0.4368], ["In", 0.7525, 0.2336, 0.4544], ["In", 0.5588, 0.552, 0.4532], ["In", 0.7833, 0.7678, 0.4461], ["As", 0.1355, 0.3772, 0.4042], ["As", 0.3795, 0.1352, 0.3955], ["As", 0.1336, 0.8743, 0.403], ["As", 0.3914, 0.6286, 0.4087], ["As", 0.6378, 0.3827, 0.4092], ["As", 0.878, 0.1235, 0.4049], ["As", 0.64, 0.8787, 0.4028], ["As", 0.8951, 0.6226, 0.4057], ["In", 0.0028, 0.2546, 0.3601], ["In", 0.2516, 0.0011, 0.3572], ["In", 0.0045, 0.7523, 0.3587], ["In", 0.2613, 0.5053, 0.3606], ["In", 0.5126, 0.2684, 0.3591], ["In", 0.7558, 0.006, 0.3573], ["In", 0.504, 0.7526, 0.3596], ["In", 0.7573, 0.5028, 0.3611], ["As", 0.125, 0.125, 0.3142], ["As", 0.375, 0.375, 0.3142], ["As", 0.125, 0.625, 0.3142], ["As", 0.375, 0.875, 0.3142], ["As", 0.625, 0.125, 0.3142], ["As", 0.875, 0.375, 0.3142], ["As", 0.625, 0.625, 0.3142], ["As", 0.875, 0.875, 0.3142], ["In", 0.0, 0.0, 0.2693], ["In", 0.25, 0.25, 0.2693], ["In", 0.0, 0.5, 0.2693], ["In", 0.25, 0.75, 0.2693], ["In", 0.5, 0.0, 0.2693], ["In", 0.75, 0.25, 0.2693], ["In", 0.5, 0.5, 0.2693], ["In", 0.75, 0.75, 0.2693], ["As", 0.125, 0.375, 0.2244], ["As", 0.375, 0.125, 0.2244], ["As", 0.125, 0.875, 0.2244], ["As", 0.375, 0.625, 0.2244], ["As", 0.625, 0.375, 0.2244], ["As", 0.875, 0.125, 0.2244], ["As", 0.625, 0.875, 0.2244], ["As", 0.875, 0.625, 0.2244], ["In", 0.0, 0.25, 0.1795], ["In", 0.25, 0.0, 0.1795], ["In", 0.0, 0.75, 0.1795], ["In", 0.25, 0.5, 0.1795], ["In", 0.5, 0.25, 0.1795], ["In", 0.75, 0.0, 0.1795], ["In", 0.5, 0.75, 0.1795], ["In", 0.75, 0.5, 0.1795], ["As", 0.125, 0.125, 0.1346], ["As", 0.375, 0.375, 0.1346], ["As", 0.125, 0.625, 0.1346], ["As", 0.375, 0.875, 0.1346], ["As", 0.625, 0.125, 0.1346], ["As", 0.875, 0.375, 0.1346], ["As", 0.625, 0.625, 0.1346], ["As", 0.875, 0.875, 0.1346], ["In", 0.9925, 0.0054, 0.0932], ["In", 0.253, 0.2484, 0.0926], ["In", 0.9964, 0.5024, 0.0924], ["In", 0.2413, 0.7566, 0.091], ["In", 0.4995, 0.0046, 0.0892], ["In", 0.7468, 0.2489, 0.0901], ["In", 0.4971, 0.5087, 0.0897], ["In", 0.7429, 0.7512, 0.0879], ["As", 0.1293, 0.3798, 0.0524], ["As", 0.364, 0.1245, 0.0442], ["As", 0.1081, 0.8791, 0.0487], ["As", 0.3685, 0.6369, 0.0473], ["As", 0.6152, 0.3741, 0.0444], ["As", 0.8539, 0.1039, 0.0488], ["As", 0.6215, 0.8836, 0.041], ["As", 0.8629, 0.6077, 0.0457], ["In", 0.0085, 0.2268, 0.0236], ["In", 0.2224, 0.0073, 0.003], ["In", 0.9831, 0.746, 0.0073], ["In", 0.2296, 0.5185, 0.0069], ["In", 0.4499, 0.2868, 0.0052], ["In", 0.7624, 0.9644, 0.9876], ["In", 0.4557, 0.7939, 0.0035], ["In", 0.7814, 0.444, 0.0017], ["O", 0.8292, 0.179, 0.5084], ["O", 0.5307, 0.3568, 0.815], ["O", 0.509, 0.3586, 0.5399], ["O", 0.7617, 0.0374, 0.666], ["Nb", 0.3435, 0.091, 0.8529], ["O", 0.8512, 0.9654, 0.5522], ["O", 0.615, 0.885, 0.7674], ["O", 0.6456, 0.5071, 0.8732], ["O", 0.3547, 0.5692, 0.6696], ["Al", 0.8016, 0.099, 0.5498], ["Al", 0.0985, 0.6577, 0.8148], ["O", 0.3423, 0.896, 0.9754], ["Nb", 0.9814, 0.9756, 0.8333], ["O", 0.5356, 0.6904, 0.8762], ["Al", 0.5754, 0.24, 0.8396], ["O", 0.7406, 0.5888, 0.5563], ["O", 0.6215, 0.9006, 0.8527], ["Nb", 0.9427, 0.3256, 0.5094], ["O", 0.1818, 0.6774, 0.5675], ["Al", 0.045, 0.6869, 0.5813], ["Nb", 0.1106, 0.9455, 0.7374], ["O", 0.7041, 0.709, 0.8238], ["Al", 0.8005, 0.9, 0.6529], ["O", 0.222, 0.7224, 0.8087], ["O", 0.0183, 0.9784, 0.8867], ["Nb", 0.0895, 0.8541, 0.6456], ["Al", 0.9768, 0.2042, 0.7394], ["O", 0.1657, 0.6201, 0.4745], ["O", 0.0017, 0.7499, 0.837], ["O", 0.3058, 0.9582, 0.5471], ["O", 0.1558, 0.8908, 0.5982], ["Nb", 0.4297, 0.4315, 0.7862], ["Nb", 0.693, 0.2035, 0.7544], ["O", 0.9039, 0.8632, 0.4708], ["O", 0.4517, 0.566, 0.8148], ["Al", 0.3312, 0.985, 0.4967], ["Al", 0.5356, 0.9081, 0.8092], ["Al", 0.9702, 0.231, 0.6019], ["O", 0.071, 0.9192, 0.7938], ["Al", 0.7572, 0.7565, 0.9383], ["O", 0.7251, 0.1145, 0.9598], ["O", 0.7919, 0.4007, 0.9365], ["Nb", 0.1173, 0.4297, 0.8822], ["O", 0.8445, 0.1922, 0.7576], ["Nb", 0.3399, 0.7191, 0.6898], ["Al", 0.9082, 0.8587, 0.5234], ["O", 0.0751, 0.233, 0.4824], ["O", 0.0913, 0.2532, 0.7691], ["Al", 0.7204, 0.8904, 0.5623], ["O", 0.0703, 0.1693, 0.6324], ["O", 0.0598, 0.8297, 0.7114], ["O", 0.336, 0.3929, 0.9802], ["O", 0.2302, 0.2216, 0.7034], ["O", 0.6748, 0.6653, 0.473], ["O", 0.3229, 0.5292, 0.5318], ["O", 0.711, 0.615, 0.9348], ["O", 0.3179, 0.0603, 0.9055], ["Nb", 0.0988, 0.5641, 0.7229], ["O", 0.0209, 0.0678, 0.7339], ["Nb", 0.6056, 0.5917, 0.8267], ["Nb", 0.2943, 0.8995, 0.9178], ["Nb", 0.112, 0.1254, 0.5202], ["O", 0.068, 0.3333, 0.8461], ["Al", 0.7615, 0.5033, 0.9032], ["Nb", 0.478, 0.2204, 0.5119], ["O", 0.957, 0.1934, 0.9258], ["O", 0.9117, 0.3365, 0.9923], ["O", 0.0292, 0.4481, 0.5069], ["Nb", 0.9466, 0.6754, 0.8799], ["O", 0.2254, 0.7637, 0.9157], ["O", 0.9539, 0.3609, 0.6219], ["Al", 0.7463, 0.8295, 0.8455], ["O", 0.6125, 0.1241, 0.7187], ["O", 0.2182, 0.1529, 0.5579], ["O", 0.6023, 0.2197, 0.4833], ["Al", 0.9184, 0.3251, 0.941], ["O", 0.2278, 0.0811, 0.4812], ["O", 0.793, 0.4797, 0.7111], ["O", 0.3685, 0.7775, 0.587], ["Al", 0.3255, 0.4378, 0.9313], ["O", 0.367, 0.898, 0.4581], ["O", 0.8691, 0.3578, 0.4638], ["O", 0.5225, 0.6126, 0.59], ["O", 0.2585, 0.9249, 0.7593], ["O", 0.6557, 0.3433, 0.7445], ["O", 0.7161, 0.8627, 0.6132], ["O", 0.1313, 0.664, 0.9926], ["O", 0.2623, 0.9196, 0.8546], ["Nb", 0.6061, 0.8151, 0.718], ["Al", 0.7555, 0.1634, 0.6396], ["O", 0.8453, 0.372, 0.5503], ["Nb", 0.3005, 0.8506, 0.8065], ["O", 0.0573, 0.7144, 0.6332], ["O", 0.4403, 0.7985, 0.81], ["O", 0.304, 0.3436, 0.78], ["Al", 0.0954, 0.2157, 0.8185], ["O", 0.7845, 0.2784, 0.6675], ["Al", 0.2463, 0.8215, 0.562], ["O", 0.6378, 0.1618, 0.8034], ["O", 0.7955, 0.4945, 0.6337], ["O", 0.82, 0.7713, 0.8896], ["O", 0.4516, 0.1448, 0.5658], ["Al", 0.668, 0.6831, 0.5259], ["O", 0.2169, 0.152, 0.8324], ["O", 0.4359, 0.7739, 0.7259], ["Nb", 0.0253, 0.0582, 0.9385], ["O", 0.0947, 0.5748, 0.8595], ["O", 0.8357, 0.7939, 0.9784], ["O", 0.2545, 0.3722, 0.893], ["O", 0.6614, 0.861, 0.937], ["O", 0.4503, 0.4873, 0.9156], ["O", 0.1597, 0.9671, 0.9456], ["O", 0.838, 0.1636, 0.5971], ["O", 0.309, 0.1001, 0.6286], ["Al", 0.5685, 0.9083, 0.9016], ["O", 0.6662, 0.0402, 0.5582], ["O", 0.4812, 0.4653, 0.7389], ["O", 0.4267, 0.4416, 0.6069], ["O", 0.2212, 0.5377, 0.9393], ["O", 0.2573, 0.8172, 0.664], ["Al", 0.3249, 0.0752, 0.5779], ["O", 0.6278, 0.655, 0.7248], ["O", 0.9251, 0.9862, 0.9659], ["O", 0.5923, 0.7931, 0.5541], ["O", 0.7709, 0.7945, 0.5253], ["O", 0.4936, 0.7197, 0.6524], ["O", 0.1614, 0.9968, 0.682], ["O", 0.271, 0.7706, 0.512], ["Nb", 0.6511, 0.5022, 0.7241], ["Nb", 0.888, 0.3959, 0.6714], ["Nb", 0.4572, 0.4984, 0.5528], ["O", 0.6097, 0.1346, 0.633], ["O", 0.9866, 0.1226, 0.8241], ["O", 0.8398, 0.9248, 0.8286], ["O", 0.8727, 0.5449, 0.8753], ["Al", 0.2257, 0.6335, 0.5212], ["O", 0.0349, 0.9981, 0.5091], ["Al", 0.1558, 0.6652, 0.9418], ["O", 0.6626, 0.5228, 0.7849], ["Nb", 0.5069, 0.7994, 0.6014], ["O", 0.0096, 0.2173, 0.5528], ["O", 0.0237, 0.4112, 0.9235], ["Nb", 0.1933, 0.1329, 0.6608], ["O", 0.4355, 0.8613, 0.906], ["O", 0.6641, 0.2462, 0.8804], ["O", 0.5892, 0.4841, 0.6715], ["O", 0.2161, 0.6649, 0.7193], ["O", 0.0154, 0.6808, 0.9275], ["O", 0.5242, 0.2554, 0.953], ["Nb", 0.8393, 0.5015, 0.5823], ["O", 0.4292, 0.0052, 0.8162], ["O", 0.9725, 0.5655, 0.5805], ["O", 0.4988, 0.6806, 0.961], ["O", 0.5454, 0.5781, 0.5162], ["O", 0.9951, 0.779, 0.5488], ["Nb", 0.482, 0.5478, 0.6407], ["O", 0.4531, 0.0648, 0.494], ["O", 0.1763, 0.439, 0.7263], ["O", 0.1005, 0.1313, 0.9846], ["O", 0.9451, 0.9062, 0.646], ["Nb", 0.6217, 0.1708, 0.9258], ["Al", 0.2059, 0.3095, 0.7436], ["Nb", 0.5443, 0.6049, 0.9183], ["O", 0.7435, 0.8315, 0.6954], ["O", 0.4923, 0.9522, 0.6043], ["Al", 0.6163, 0.0464, 0.6764], ["O", 0.549, 0.9258, 0.6851], ["O", 0.5518, 0.0471, 0.9101], ["O", 0.0476, 0.5911, 0.7742], ["O", 0.3639, 0.2812, 0.4856], ["Al", 0.5586, 0.0725, 0.5899], ["O", 0.448, 0.1973, 0.8585], ["O", 0.9937, 0.5281, 0.6871], ["O", 0.9773, 0.3054, 0.7034]]}, "structure_after_r2scan": {"lattice_angstrom": [[12.219, 0.0, 0.0], [0.0, 12.219, 0.0], [0.0, 0.0, 34.031]], "sites_fractional": [["In", 0.9987, 0.9853, 0.4444], ["In", 0.2393, 0.2272, 0.4436], ["In", 0.0362, 0.5181, 0.4495], ["In", 0.2583, 0.7553, 0.4462], ["In", 0.4865, 0.9955, 0.4343], ["In", 0.748, 0.2294, 0.4528], ["In", 0.5511, 0.5442, 0.4524], ["In", 0.7746, 0.7689, 0.4485], ["As", 0.1318, 0.3749, 0.4032], ["As", 0.3762, 0.1349, 0.3936], ["As", 0.1298, 0.8719, 0.4008], ["As", 0.3893, 0.6239, 0.4071], ["As", 0.6343, 0.38, 0.4086], ["As", 0.8771, 0.1224, 0.4039], ["As", 0.6369, 0.8777, 0.4028], ["As", 0.8874, 0.6233, 0.4065], ["In", 0.0007, 0.253, 0.3597], ["In", 0.2498, 0.9992, 0.3568], ["In", 0.9993, 0.7484, 0.3588], ["In", 0.2585, 0.5028, 0.3603], ["In", 0.5118, 0.2669, 0.3587], ["In", 0.7546, 0.0041, 0.3574], ["In", 0.5028, 0.7511, 0.3596], ["In", 0.7556, 0.5016, 0.3615], ["As", 0.125, 0.125, 0.3142], ["As", 0.375, 0.375, 0.3142], ["As", 0.125, 0.625, 0.3142], ["As", 0.375, 0.875, 0.3142], ["As", 0.625, 0.125, 0.3142], ["As", 0.875, 0.375, 0.3142], ["As", 0.625, 0.625, 0.3142], ["As", 0.875, 0.875, 0.3142], ["In", 0.0, 0.0, 0.2693], ["In", 0.25, 0.25, 0.2693], ["In", 0.0, 0.5, 0.2693], ["In", 0.25, 0.75, 0.2693], ["In", 0.5, 0.0, 0.2693], ["In", 0.75, 0.25, 0.2693], ["In", 0.5, 0.5, 0.2693], ["In", 0.75, 0.75, 0.2693], ["As", 0.125, 0.375, 0.2244], ["As", 0.375, 0.125, 0.2244], ["As", 0.125, 0.875, 0.2244], ["As", 0.375, 0.625, 0.2244], ["As", 0.625, 0.375, 0.2244], ["As", 0.875, 0.125, 0.2244], ["As", 0.625, 0.875, 0.2244], ["As", 0.875, 0.625, 0.2244], ["In", 0.0, 0.25, 0.1795], ["In", 0.25, 0.0, 0.1795], ["In", 0.0, 0.75, 0.1795], ["In", 0.25, 0.5, 0.1795], ["In", 0.5, 0.25, 0.1795], ["In", 0.75, 0.0, 0.1795], ["In", 0.5, 0.75, 0.1795], ["In", 0.75, 0.5, 0.1795], ["As", 0.125, 0.125, 0.1346], ["As", 0.375, 0.375, 0.1346], ["As", 0.125, 0.625, 0.1346], ["As", 0.375, 0.875, 0.1346], ["As", 0.625, 0.125, 0.1346], ["As", 0.875, 0.375, 0.1346], ["As", 0.625, 0.625, 0.1346], ["As", 0.875, 0.875, 0.1346], ["In", 0.9903, 0.0066, 0.092], ["In", 0.2517, 0.249, 0.092], ["In", 0.9937, 0.5038, 0.0917], ["In", 0.2427, 0.7553, 0.0905], ["In", 0.5013, 0.0029, 0.0885], ["In", 0.7476, 0.2479, 0.089], ["In", 0.4984, 0.5074, 0.0893], ["In", 0.7429, 0.7516, 0.0869], ["As", 0.1214, 0.3756, 0.0515], ["As", 0.3647, 0.1238, 0.0438], ["As", 0.1065, 0.8754, 0.048], ["As", 0.3654, 0.6306, 0.046], ["As", 0.6193, 0.3772, 0.0424], ["As", 0.8502, 0.1014, 0.0456], ["As", 0.6271, 0.887, 0.0391], ["As", 0.8574, 0.6031, 0.0436], ["In", 0.9997, 0.2287, 0.0189], ["In", 0.2172, 0.0111, 0.0044], ["In", 0.9838, 0.7396, 0.0068], ["In", 0.2236, 0.5112, 0.0061], ["In", 0.4521, 0.2873, 0.0057], ["In", 0.7671, 0.9627, 0.982], ["In", 0.4638, 0.7845, 0.0053], ["In", 0.778, 0.4447, 0.9941], ["O", 0.8223, 0.173, 0.5061], ["O", 0.506, 0.3184, 0.8122], ["O", 0.5021, 0.3523, 0.5385], ["O", 0.7555, 0.0314, 0.663], ["Nb", 0.3248, 0.0318, 0.8355], ["O", 0.8447, 0.9609, 0.5492], ["O", 0.6404, 0.8702, 0.7645], ["O", 0.634, 0.5191, 0.8694], ["O", 0.3396, 0.5594, 0.6687], ["Al", 0.793, 0.0936, 0.5475], ["Al", 0.1135, 0.6343, 0.8089], ["O", 0.3466, 0.8906, 0.978], ["Nb", 0.978, 0.9817, 0.8305], ["O", 0.5055, 0.6816, 0.8776], ["Al", 0.5594, 0.201, 0.8337], ["O", 0.7403, 0.585, 0.5532], ["O", 0.6188, 0.8997, 0.8516], ["Nb", 0.9353, 0.3231, 0.5073], ["O", 0.1746, 0.6735, 0.5637], ["Al", 0.0374, 0.6814, 0.5776], ["Nb", 0.095, 0.9383, 0.7327], ["O", 0.6934, 0.7118, 0.826], ["Al", 0.8054, 0.9007, 0.6474], ["O", 0.2394, 0.6855, 0.7941], ["O", 0.0362, 0.9838, 0.8816], ["Nb", 0.0836, 0.8532, 0.6407], ["Al", 0.9679, 0.2025, 0.7338], ["O", 0.1614, 0.6151, 0.4707], ["O", 0.0171, 0.7289, 0.8299], ["O", 0.2974, 0.9565, 0.5436], ["O", 0.15, 0.8869, 0.593], ["Nb", 0.4176, 0.4146, 0.7866], ["Nb", 0.6836, 0.1942, 0.7494], ["O", 0.9017, 0.8646, 0.4674], ["O", 0.4247, 0.5365, 0.82], ["Al", 0.3199, 0.9824, 0.493], ["Al", 0.551, 0.8766, 0.8049], ["Al", 0.9576, 0.2286, 0.6002], ["O", 0.0438, 0.919, 0.7868], ["Al", 0.7675, 0.7507, 0.9349], ["O", 0.7333, 0.1161, 0.9548], ["O", 0.7893, 0.3958, 0.9271], ["Nb", 0.133, 0.4157, 0.8798], ["O", 0.8342, 0.1825, 0.7497], ["Nb", 0.3253, 0.713, 0.6865], ["Al", 0.908, 0.8606, 0.5199], ["O", 0.0643, 0.2274, 0.48], ["O", 0.0791, 0.256, 0.7633], ["Al", 0.7157, 0.8831, 0.559], ["O", 0.0603, 0.1686, 0.6298], ["O", 0.0411, 0.8282, 0.7042], ["O", 0.3292, 0.3844, 0.9815], ["O", 0.2256, 0.2134, 0.7003], ["O", 0.6649, 0.6591, 0.4705], ["O", 0.3182, 0.5255, 0.528], ["O", 0.7201, 0.6111, 0.9303], ["O", 0.2909, 0.0157, 0.8886], ["Nb", 0.0833, 0.5522, 0.7169], ["O", 0.0217, 0.0721, 0.7254], ["Nb", 0.5705, 0.6152, 0.825], ["Nb", 0.2984, 0.8879, 0.9237], ["Nb", 0.1022, 0.1233, 0.5184], ["O", 0.0952, 0.315, 0.8433], ["Al", 0.7575, 0.5024, 0.8947], ["Nb", 0.4718, 0.2151, 0.5094], ["O", 0.9588, 0.1899, 0.9208], ["O", 0.908, 0.3376, 0.9852], ["O", 0.0232, 0.4442, 0.5048], ["Nb", 0.953, 0.6626, 0.8725], ["O", 0.227, 0.7569, 0.9158], ["O", 0.9311, 0.359, 0.6183], ["Al", 0.7473, 0.8279, 0.848], ["O", 0.6, 0.1166, 0.7135], ["O", 0.2158, 0.157, 0.5523], ["O", 0.5956, 0.2138, 0.4807], ["Al", 0.9158, 0.3223, 0.934], ["O", 0.2147, 0.0763, 0.477], ["O", 0.7701, 0.4711, 0.7105], ["O", 0.3635, 0.7707, 0.5807], ["Al", 0.3295, 0.4292, 0.9326], ["O", 0.3577, 0.8969, 0.454], ["O", 0.8622, 0.3558, 0.4617], ["O", 0.5145, 0.6022, 0.5896], ["O", 0.2385, 0.8998, 0.7502], ["O", 0.6423, 0.3368, 0.7453], ["O", 0.7199, 0.8561, 0.6097], ["O", 0.1272, 0.6543, 0.9892], ["O", 0.2658, 0.8785, 0.8299], ["Nb", 0.6374, 0.8051, 0.7149], ["Al", 0.7433, 0.1582, 0.6372], ["O", 0.835, 0.3692, 0.5469], ["Nb", 0.3261, 0.808, 0.7851], ["O", 0.0468, 0.7137, 0.6287], ["O", 0.4804, 0.7475, 0.8041], ["O", 0.2841, 0.343, 0.7767], ["Al", 0.0989, 0.2055, 0.8108], ["O", 0.7635, 0.2742, 0.6651], ["Al", 0.2391, 0.8178, 0.5578], ["O", 0.6406, 0.1408, 0.7976], ["O", 0.7791, 0.4947, 0.6316], ["O", 0.8326, 0.7633, 0.8864], ["O", 0.4458, 0.1352, 0.563], ["Al", 0.662, 0.6749, 0.5236], ["O", 0.2101, 0.1152, 0.8148], ["O", 0.3968, 0.7662, 0.7311], ["Nb", 0.031, 0.0585, 0.9345], ["O", 0.109, 0.5547, 0.8535], ["O", 0.8422, 0.7907, 0.9754], ["O", 0.2691, 0.3584, 0.8935], ["O", 0.6757, 0.86, 0.9301], ["O", 0.4584, 0.4808, 0.9235], ["O", 0.1666, 0.9686, 0.9466], ["O", 0.8263, 0.1588, 0.5947], ["O", 0.296, 0.098, 0.6244], ["Al", 0.5679, 0.9093, 0.9009], ["O", 0.658, 0.0308, 0.5547], ["O", 0.4642, 0.4564, 0.7381], ["O", 0.4095, 0.4347, 0.6046], ["O", 0.2217, 0.5273, 0.9356], ["O", 0.2534, 0.8101, 0.6571], ["Al", 0.315, 0.0748, 0.5741], ["O", 0.617, 0.6526, 0.7184], ["O", 0.9273, 0.9828, 0.9584], ["O", 0.5901, 0.7823, 0.553], ["O", 0.7635, 0.793, 0.5189], ["O", 0.4726, 0.7087, 0.6507], ["O", 0.1564, 0.987, 0.6764], ["O", 0.2641, 0.7675, 0.5082], ["Nb", 0.6283, 0.4929, 0.7253], ["Nb", 0.8651, 0.3945, 0.6692], ["Nb", 0.449, 0.4916, 0.5513], ["O", 0.6001, 0.1221, 0.6298], ["O", 0.9789, 0.1269, 0.8188], ["O", 0.8381, 0.926, 0.8313], ["O", 0.8706, 0.5381, 0.866], ["Al", 0.2198, 0.6293, 0.5177], ["O", 0.0291, 0.9917, 0.508], ["Al", 0.1549, 0.6531, 0.9388], ["O", 0.623, 0.5341, 0.7834], ["Nb", 0.4979, 0.7861, 0.599], ["O", 0.0008, 0.214, 0.5511], ["O", 0.0256, 0.4028, 0.9169], ["Nb", 0.1823, 0.1272, 0.6581], ["O", 0.4368, 0.8581, 0.9052], ["O", 0.6413, 0.2243, 0.8753], ["O", 0.5717, 0.4744, 0.6716], ["O", 0.1901, 0.6602, 0.7087], ["O", 0.0197, 0.6621, 0.9205], ["O", 0.5249, 0.2573, 0.9529], ["Nb", 0.8335, 0.495, 0.581], ["O", 0.4298, 0.9503, 0.7975], ["O", 0.9668, 0.5586, 0.5783], ["O", 0.5214, 0.685, 0.961], ["O", 0.5409, 0.5709, 0.5155], ["O", 0.9862, 0.7696, 0.5439], ["Nb", 0.4657, 0.5367, 0.6399], ["O", 0.4418, 0.0623, 0.4907], ["O", 0.1659, 0.4299, 0.7142], ["O", 0.098, 0.1335, 0.9816], ["O", 0.9454, 0.9165, 0.6375], ["Nb", 0.6175, 0.1679, 0.9254], ["Al", 0.1955, 0.3084, 0.7379], ["Nb", 0.5484, 0.5995, 0.9181], ["O", 0.7694, 0.8228, 0.6911], ["O", 0.4907, 0.9386, 0.6034], ["Al", 0.6093, 0.0333, 0.6729], ["O", 0.5591, 0.9036, 0.6835], ["O", 0.5424, 0.0416, 0.9169], ["O", 0.048, 0.5693, 0.7699], ["O", 0.3606, 0.2785, 0.4824], ["Al", 0.5504, 0.0602, 0.5868], ["O", 0.4432, 0.1228, 0.844], ["O", 0.9688, 0.5246, 0.6837], ["O", 0.9613, 0.304, 0.6981]]}, "definitions": "The barrier for holes is the channel's valence edge less the insulator's, and that for electrons is the insulator's conduction edge less the channel's. By our own rule, the glass's valence edge passes over one filled level for every 20 anions, which in oxides usually puts it 0.2 to 0.7 eV under the highest, and with nitrogen can put it further. Its conduction edge passes over up to as many empty levels that are spread over fewer than ten atoms.", "run_times": ["r²SCAN and HSE06 on the channel's crystal in our DFT code (8 atoms): 52 s on 16 vCPUs (AMD EPYC).", "melt, quench and vibrations of the glass with PET-MAD, 6 runs (108 atoms): 1,263 to 2,820 s each on 4 vCPUs (AMD EPYC, Intel Xeon).", "r²SCAN relaxation of the glass in our DFT code, 6 runs (108 atoms): 169 to 514 s each on 16 vCPUs (AMD EPYC, Intel Xeon).", "levels of the glass in our DFT code, once with HSE06 and twice with dielectric-dependent PBE0, 6 runs (108 atoms): 266 to 486 s each on 16 vCPUs (AMD EPYC, Intel Xeon).", "melt and quench of the insulator on the channel with PET-MAD, 10 runs (262 atoms): 832 to 2,066 s each on 16 vCPUs (AMD EPYC).", "r²SCAN relaxation of the stack in our DFT code, 10 runs (262 atoms): 267 to 650 s each on 16 vCPUs (AMD EPYC, Intel Xeon)."]}